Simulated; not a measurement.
{"formula": "Y3VO7", "space_group": "C222_1", "property": "second-order optical susceptibility", "method": {"name": "r²SCAN perturbation theory to third order, for the electrons at low frequency with the ions held", "program": "The DFT code, with our own scripts for the figures over directions", "known_error": "In our tests on 17 crystals with gaps over 1.5 eV in r²SCAN, a main entry was typically 15% from the one measured with infrared light and at worst 3 times it, in NaNO₂, and small entries were far rougher."}, "notes": ["The response has local fields but no excitons, and keeps r²SCAN's own gap, which is about 1.8 eV on its k-mesh, though a mesh can miss the band edges.", "d is half of χ⁽²⁾, in Voigt's notation with x, y and z along a, b and c. Symmetry, and Kleinman's at low frequency, gives the entries that aren't listed, and all change sign in the inverted crystal.", "A powder's d is Kurtz and Perry's root mean square over orientations, which ignores phase matching. The largest d is a size, without its sign.", "Miller's ratio is the powder's d over the cube of the mean linear susceptibility.", "The remaining notes are on the crystal's structure and ground state.", "The gap in r²SCAN is typically 20 to 30% too narrow, by our tests."], "caution": "Some of these results are doubtful; see the notes after them.", "values": {"powder_d_pm_per_V": 0.78, "largest_d_with_pump_and_harmonic_polarised_alike_pm_per_V": 1.07, "light_polarised_for_that_d": "at θ = 55° from z and φ = 45° from x", "d_pm_per_V": {"d14": 0.93}, "refractive_indices_for_light_polarised": {"along a": 2.239, "along b": 2.279, "along c": 2.336}, "miller_ratio_pm_per_V": 0.01}, "structure": {"cell": {"a": 7.475, "b": 10.297, "c": 7.247}, "sites": [["Y", "4a", 0.05, 0, 0], ["Y", "8c", 0.2308, 0.2721, 0.7623], ["V", "4a", 0.5089, 0, 0], ["O", "4b", 0, 0.1292, 0.25], ["O", "4b", 0, 0.5578, 0.25], ["O", "4b", 0, 0.8596, 0.25], ["O", "8c", 0.164, 0.3763, 0.0478], ["O", "8c", 0.1975, 0.3767, 0.4792]], "relaxed_in": "r²SCAN", "starting_structure": "a guess, made by putting other elements into another crystal's structure, and relaxing or resizing it with learned potentials"}, "ground_state": {"method": "r²SCAN", "program": "dft", "energy_above_hull_meV_per_atom": 71, "magnetic_order": "none"}, "notes_on_the_results": {"notes": ["A vibration at Γ is imaginary, at 283i cm⁻¹, so in r²SCAN the crystal would distort, unless zero-point motion or heat holds it. The values are for the structure as it stands.", "The remaining notes are on the crystal's structure and ground state.", "An estimate puts this formula's other structure higher. It rests on a stored DFT result in the DFT code's r²SCAN+rVV10, shifted by a fit to the scale of the DFT code's r²SCAN. Only the shift depends on a structure that a learned potential relaxed."]}, "run_times": {"this_property": ["r²SCAN DFPT Raman tensors and χ⁽²⁾ with their ground state (22 atoms, 4×4×4 k-mesh, 5×5×5 k-mesh for the density and further k-points of its own for the field's response): 3.6 min on 16 vCPUs (AMD EPYC)."]}}